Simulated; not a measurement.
{"material": "amorphous Al₅₈La₄₂ oxynitride with 47% N", "nominal_atomic_percent": {"Al": 26.19, "La": 18.97, "N": 25.78, "O": 29.07}, "how_its_cells_were_made": "The learned potential PET-MAD-S 1.6 cooled 6 melts of about 103 atoms (starting temperature 3700 to 3800 K) at 81 to 83 K/ps, with its pressure corrected to DFT's, to 45% of their starting temperature, and then to 300 K in a few ps. VASP, in r²SCAN+rVV10 without spin, then relaxed each glass's atoms and volume at 0 K. Springs kept the hot anions from pairing. So fast a quench leaves more disorder than a real glass has, and the composition may really crystallise or unmix.", "cell": "Number 5 of 6. One cell's values scatter about the glass's.", "atoms_in_the_cell": {"Al": 27, "La": 20, "N": 27, "O": 30}, "structure": {"method": "A learned potential's quench, last relaxed in r²SCAN+rVV10 by our DFT code.", "cubic_cell_side_angstrom": 11.458, "positions_angstrom": {"Al": [[0.89, 3.56, 3.13], [6.21, 1.91, 10.75], [5.51, 6.43, 2.55], [8.26, 3.41, 5.21], [9.64, 5.58, 7.09], [4.45, 4.07, 11.05], [4.96, 8.91, 2.59], [10.56, 9.34, 11.21], [9.48, 8.45, 5.89], [3.71, 6.74, 7.1], [1.45, 0.76, 3.66], [6.86, 9.95, 7.13], [2.05, 1.31, 6.67], [0.38, 1.91, 0.49], [3.86, 0.12, 3.86], [3.05, 2.01, 1.07], [1.38, 4.93, 0.56], [4.67, 9.05, 5.11], [7.26, 1.87, 7.62], [5.7, 0.54, 5.96], [10.14, 2.33, 2.86], [7.34, 6.09, 0.2], [10.62, 6.23, 11.36], [4.37, 1.77, 8.55], [9.41, 0.84, 11.35], [10.48, 10.8, 2.45], [2.33, 4.85, 6.17]], "La": [[9.4, 3.67, 9.59], [5.84, 4.71, 8.27], [4.49, 7.24, 10.86], [3.85, 9.97, 8.44], [2.95, 6.71, 3.82], [7.09, 6.44, 5.31], [1.35, 9.62, 5.45], [0.57, 0.09, 9.31], [11.2, 3.21, 6.1], [7.22, 0.56, 2.68], [8.1, 8.41, 2.23], [0.5, 7.51, 8.51], [4.42, 3.25, 4.91], [6.37, 10.29, 10.95], [6.73, 3.74, 2.22], [2.46, 10.23, 1.01], [8.26, 7.79, 9.11], [9.6, 0.45, 5.57], [1.67, 4.04, 8.99], [10.84, 6.21, 3.64]], "N": [[10.72, 1.91, 10.43], [7.59, 1.19, 0.27], [5.45, 2.04, 7.05], [10.84, 4.55, 7.99], [2.17, 3.13, 6.74], [2.53, 0.42, 5.17], [1.45, 4.8, 4.42], [2.15, 5.96, 7.7], [5.72, 7.81, 3.99], [3.75, 9.75, 3.64], [7.25, 6.0, 2.1], [7.1, 7.89, 11.25], [10.44, 1.0, 1.52], [4.05, 9.6, 10.76], [5.46, 1.01, 4.22], [0.19, 2.02, 3.95], [5.97, 5.1, 10.83], [4.22, 7.46, 1.73], [5.26, 10.25, 6.34], [8.55, 2.32, 3.75], [4.17, 5.39, 5.92], [1.54, 3.26, 1.36], [10.37, 7.74, 10.37], [2.89, 0.85, 2.46], [4.81, 2.56, 0.56], [10.2, 7.29, 7.06], [8.71, 2.55, 6.78]], "O": [[0.56, 10.71, 3.29], [7.43, 0.17, 6.83], [4.78, 4.86, 2.97], [3.43, 8.17, 6.06], [4.92, 7.01, 8.35], [10.19, 9.34, 1.49], [0.99, 7.74, 4.17], [7.84, 8.67, 6.53], [2.88, 0.83, 8.23], [0.23, 4.98, 10.63], [6.71, 9.6, 8.81], [6.71, 4.15, 4.86], [9.03, 7.66, 4.33], [9.33, 4.93, 5.4], [0.37, 6.25, 1.32], [7.96, 5.65, 7.83], [0.76, 9.89, 10.98], [10.65, 4.04, 2.62], [10.46, 9.88, 5.9], [8.99, 5.47, 11.27], [6.28, 9.91, 1.96], [4.11, 3.36, 9.36], [1.57, 9.6, 7.98], [2.96, 5.1, 11.17], [7.11, 2.65, 9.25], [0.29, 0.96, 7.01], [9.0, 10.72, 3.46], [5.29, 0.75, 9.69], [9.59, 10.68, 10.54], [1.9, 1.08, 11.34]]}}, "density": {"method": "The volume that VASP's r²SCAN+rVV10 gave after the learned potential's quench.", "known_error": "It was 4% from the measured density (root mean square) in 45 oxide glasses and dense films.", "g_per_cm3": 4.82}, "thermal_conductivity": {"method": "Calculated by the harmonic theory of Allen and Feldman, in r²SCAN+rVV10 without spin, by our plane-wave PAW DFT code. That relaxed the cell's atoms again at its volume, to 0.003 eV/Å, and found its force constants by perturbation theory, at 500 eV and Γ. They were interpolated to 4×4×4 wavevectors, with the long-ranged forces of the Born charges. A mode's diffusivity sums its couplings to the others by the heat flux, and we gave that sum's delta function a Gaussian's standard deviation of 1.1 meV, which is four spacings of the lower half of the modes. The modes have Bose–Einstein statistics, and the structure is frozen at every temperature. Anharmonicity, the long free paths of sound waves, any electrons' heat and a film's interfaces are left out.", "known_error": "It usually reads low, and it failed its check on films. For about 55 bulk oxide glasses at room temperature, it gave a median 0.8 of the measured value, and 0.65 to 1.1 for eight in ten. About a quarter of those were measured as diffusivities, which we multiplied by our own heat capacities. For 19 oxide and nitride films the median was 0.8 too, but that range was 0.5 to 1.6, and it predicted the changes between one laboratory's films no better than assuming none. In–Zn and In–Ga–Zn oxides read 0.45 to 0.75, and no oxide of Hf or Zr could be checked. Other temperatures are nearly unchecked, and the cold values can be much lower still, as Si₃N₄'s was at 100 K.", "at_300_k_w_per_m_k": 0.761, "along_x_y_and_z_at_300_k_w_per_m_k": [0.803, 0.779, 0.702], "by_temperature_w_per_m_k": {"100 K": 0.348, "150 K": 0.502, "200 K": 0.618, "250 K": 0.702, "300 K": 0.761, "400 K": 0.837, "500 K": 0.879, "600 K": 0.904}}, "dielectric_response": {"method": "Perturbation theory in r²SCAN+rVV10 by our DFT code, on a shifted 2×2×2 mesh, with the ions' part from the harmonic modes at Γ. One soft mode can dominate that part in a cell.", "known_error": "These weren't themselves checked against measurements. In 356 oxide cells both constants were a median 2% above those of a method in VASP, whose static constant erred by about 25% against measured oxides. That one was 1.6 to 1.8 times too high for five of nine films with much La or Zr, and only 0.4 to 0.6 of the four highest measured constants, those of Nb₂O₅, SrTa₂O₆, LaLuO₃ and a bismuth borate.", "electronic_dielectric_constant": 4.52, "static_dielectric_constant": 19.5, "mean_born_charges_e": {"Al": 2.49, "La": 3.98, "N": -2.79, "O": -2.39}}, "run_times": ["r²SCAN+rVV10 relaxation, perturbation theory with a field and Allen–Feldman sums in our DFT code (104 atoms): 567 s on 16 vCPUs (AMD EPYC)."]}